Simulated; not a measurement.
{"formula": "Co3GaAl2", "space_group": "P4/mmm", "property": "magnetic ordering temperature, exchange couplings and magnons", "method": {"name": "r²SCAN linear response, with a classical Monte Carlo", "program": "The DFT code and UppASD 6.0.2"}, "notes": ["The spins are turned slightly, with all the electrons free to relax, and the energy is mapped on E = −Σ J e·e over pairs of unit vectors, so a positive J favours parallel spins.", "The model leaves out anisotropy, which can hold a collinear order against a small gain.", "The Curie–Weiss temperature is much rougher than an ordering temperature, and can have the wrong sign where couplings compete.", "A coupling's neighbours are the number of such pairs that an atom of its first site has, on average.", "An element's sites are numbered as they come in the structure.", "The remaining notes are on the crystal's structure and ground state.", "r²SCAN can give a metal moments that are too large, or that the real one lacks, and can choose the wrong order."], "caution": "Some of these results are doubtful; see the notes after them.", "structure": {"cell": {"a": 2.858, "c": 8.432}, "sites": [["Co", "1a", 0, 0, 0], ["Co", "2g", 0, 0, 0.3333], ["Ga", "1d", 0.5, 0.5, 0.5], ["Al", "2h", 0.5, 0.5, 0.1656]], "relaxed_in": "r²SCAN", "starting_structure": "a calculated one from the Alexandria database"}, "values": {"neel_temperature_K": null, "mean_field_temperature_K": null, "curie_weiss_temperature_K": -286, "model_keeps_the_order": false, "magnon_bandwidth_meV": null, "mean_spins_with_what_they_induce_μB": {"Co1": 0.42, "Co2": 0.52}, "chief_couplings": [{"pair": "Co1–Co2", "distance_Å": 2.81, "neighbours": 2, "spins": "opposed", "J_meV": 3.8}, {"pair": "Co1–Co2", "distance_Å": 4.01, "neighbours": 4, "spins": "opposed", "J_meV": -10.1}, {"pair": "Co1–Co2", "distance_Å": 4.01, "neighbours": 4, "spins": "parallel", "J_meV": -1.7}, {"pair": "Co2–Co2", "distance_Å": 2.81, "neighbours": 1, "spins": "opposed", "J_meV": -3.0}, {"pair": "Co2–Co2", "distance_Å": 2.86, "neighbours": 2, "spins": "parallel", "J_meV": -10.6}, {"pair": "Co2–Co2", "distance_Å": 2.86, "neighbours": 2, "spins": "opposed", "J_meV": 3.8}, {"pair": "Co2–Co2", "distance_Å": 4.01, "neighbours": 2, "spins": "opposed", "J_meV": -12.0}, {"pair": "Co2–Co2", "distance_Å": 4.01, "neighbours": 2, "spins": "parallel", "J_meV": -3.2}, {"pair": "Co2–Co2", "distance_Å": 4.04, "neighbours": 4, "spins": "opposed", "J_meV": -12.3}, {"pair": "Co2–Co2", "distance_Å": 5.72, "neighbours": 2, "spins": "parallel", "J_meV": 10.1}, {"pair": "Co2–Co2", "distance_Å": 5.72, "neighbours": 2, "spins": "parallel", "J_meV": 4.6}, {"pair": "Co1–Co1", "distance_Å": 2.86, "neighbours": 2, "spins": "parallel", "J_meV": -3.9}, {"pair": "Co1–Co1", "distance_Å": 2.86, "neighbours": 2, "spins": "opposed", "J_meV": -0.6}, {"pair": "Co1–Co1", "distance_Å": 4.04, "neighbours": 4, "spins": "opposed", "J_meV": -8.3}, {"pair": "Co1–Co1", "distance_Å": 5.72, "neighbours": 2, "spins": "parallel", "J_meV": 8.9}, {"pair": "Co1–Co1", "distance_Å": 5.72, "neighbours": 2, "spins": "parallel", "J_meV": 3.1}]}, "ground_state": {"method": "r²SCAN", "program": "dft", "energy_above_hull_meV_per_atom": 0, "magnetic_order": "antiferromagnetic"}, "notes_on_the_results": {"notes": ["In this calculation it is a metal.", "All of one atom's couplings add up to: Co1 +57.2, Co2 +59.2 meV. In such a sum each counts as positive where it favours this order. The model fades them out between 12 and 24 Å, and each sum is of the faded ones, though the chief couplings are given whole. Couplings that aren't listed change these sums markedly. Pairs that the crystal's symmetry relates have different couplings in this order, which no Heisenberg model on a rigid lattice would give. One cause may be that the order strains the cell, so that the pairs' lengths differ from those listed by up to 0.09 Å. The couplings are therefore averaged, and then add up to: Co1 +41.7, Co2 +70.6 meV. In the model, parallel spins lie 66 meV per spin above this order, with the structure held.", "Cooled in UppASD, the model ends in another collinear order, 37 meV per spin below this order. That gain is 55.1% of the cooled state's energy. In that state the Co1–Co2 pairs at 4.01 Å that are opposed in this order have a mean cosine of +1.00, and the Co1–Co2 pairs at 4.01 Å that are parallel in this order have a mean cosine of −1.00. That is for the averaged couplings. With those that were calculated, a small turn lowers this order's energy markedly, so a canted state or another order may lie lower.", "In a classical Monte Carlo (UppASD) the cooled state orders at 466 K, against 531 K in mean field. Since that state isn't the collinear order that was calculated, neither of its temperatures is given as a value. Couplings from small turns may not hold so far from the calculated order, so they suggest only that turning some spins would lower it. Moments this small change their size as they turn, which the model leaves out, so the temperatures may be wrong by a factor of two or more.", "The response is on a k-mesh of 765 points, with a smearing of 0.1 eV.", "A metal's distant couplings converge slowly. In our test on 142 metals of up to 16 atoms, by the force theorem, a k-mesh 1.5 times as fine, with the couplings faded out by 36 Å, changed the mean-field temperature by a median 1%. It changed those stiffnesses and magnon speeds that we would give as values by a median 3%, and one in ten by over 14%, and it reversed the order's stability against small turns in 9 of the metals.", "The remaining notes are on the crystal's structure and ground state.", "In its magnetic order, a distortion strains the crystal by up to 1.6%, which is averaged out in the structure that is given."]}, "run_times": {"this_property": ["r²SCAN single point (12 atoms, 112 k-points, spin-polarised, light settings): 8 s on 4 vCPUs (AMD EPYC).", "r²SCAN single point with exchange couplings (12 atoms, 765 k-points, spin-polarised): 9.4 min on 16 vCPUs (Intel Xeon).", "UppASD, classical Heisenberg Monte Carlo temperature scan with the model's ground state (6 spins and 7,560 couplings per cell, supercells of some thousands of spins): 10 min on 4 vCPUs (AMD EPYC).", "Together these used 3.2 vCPU-hours."]}}